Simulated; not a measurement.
{"formula": "CuSe3O9", "space_group": "Cc", "property": "electric field gradients and quadrupole couplings", "method": {"name": "r²SCAN+U (U = 3 eV on Cu)", "program": "dft", "known_error": "In our tests on 74 crystals, none a known magnet or with a U, 83 quadrupole couplings lay typically 10% from the measured ones, but small ones can be far off, and in four salts with nearly degenerate d orbitals Fe's Mössbauer splittings were mostly 1.6 to 3 times too large."}, "notes": ["The gradients are for atoms at rest. Vzz is the tensor's principal value of largest size. A coupling is the size of eQVzz/h, for the isotope's tabulated quadrupole moment Q (Stone, IAEA, INDC(NDS)-0833, 2021). A site's number counts its element's sites in the structure's order.", "The gradients are those of the magnetic state, whose order, uneven filling of the orbitals or slight distortion can give a site a gradient or an asymmetry that the structure's symmetry forbids. Where it makes a site's atoms differ, the largest is given. An NQR line leaves out the hyperfine field of that order, which would split it.", "The remaining notes are on the crystal's structure and ground state.", "In our tests on ten oxides and oxychlorides of divalent Cu, the gap in r²SCAN with a U missed measured ones by 0.4 eV on average, and was from 1.0 too narrow to 0.4 too wide.", "r²SCAN+U can choose the wrong magnetic order, or give one to a crystal that really has none."], "caution": "Some of these results are doubtful; see the notes after them.", "structure": {"cell": {"a": 12.589, "b": 7.963, "c": 9.8, "beta": 124.78}, "sites": [["Cu", "4a", 0, 0.1664, 0], ["Se", "4a", 0.1396, 0.1432, 0.8145], ["Se", "4a", 0.2068, 0.4856, 0.2034], ["Se", "4a", 0.3477, 0.209, 0.6488], ["O", "4a", 0.0064, 0.1293, 0.8112], ["O", "4a", 0.1011, 0.0592, 0.6422], ["O", "4a", 0.0952, 0.4153, 0.7078], ["O", "4a", 0.1568, 0.3122, 0.0953], ["O", "4a", 0.264, 0.1052, 0.4768], ["O", "4a", 0.2421, 0.3965, 0.5834], ["O", "4a", 0.3374, 0.4664, 0.3901], ["O", "4a", 0.3723, 0.1444, 0.8189], ["O", "4a", 0.4823, 0.2783, 0.6781]], "relaxed_in": "r²SCAN+U (U = 3 eV on Cu)", "starting_structure": "a calculated one from the Alexandria database"}, "values": {"sites": {"Cu": {"Vzz_1e21_V_per_m2": -18.7, "asymmetry": 0.43, "Vzz_axis": "at 83° to its shortest bond (to O)", "isotope": "63Cu", "quadrupole_coupling_size_MHz": 99.6, "highest_NQR_line_MHz": 51.3}, "Se1": {"Vzz_1e21_V_per_m2": -36.4, "asymmetry": 0.72}, "Se2": {"Vzz_1e21_V_per_m2": 9.74, "asymmetry": 0.28}, "Se3": {"Vzz_1e21_V_per_m2": 16.3, "asymmetry": 0.51}, "O1": {"Vzz_1e21_V_per_m2": 11.3, "asymmetry": 0.47, "isotope": "17O", "quadrupole_coupling_size_MHz": 7.0, "highest_NQR_line_MHz": 2.02}, "O2": {"Vzz_1e21_V_per_m2": 12.2, "asymmetry": 0.94, "isotope": "17O", "quadrupole_coupling_size_MHz": 7.53, "highest_NQR_line_MHz": 2.01}, "O3": {"Vzz_1e21_V_per_m2": 17.9, "asymmetry": 0.39, "isotope": "17O", "quadrupole_coupling_size_MHz": 11.1, "highest_NQR_line_MHz": 3.24}, "O4": {"Vzz_1e21_V_per_m2": 18.5, "asymmetry": 0.2, "isotope": "17O", "quadrupole_coupling_size_MHz": 11.5, "highest_NQR_line_MHz": 3.41}, "O5": {"Vzz_1e21_V_per_m2": 18.9, "asymmetry": 0.14, "isotope": "17O", "quadrupole_coupling_size_MHz": 11.7, "highest_NQR_line_MHz": 3.49}, "O6": {"Vzz_1e21_V_per_m2": 17.9, "asymmetry": 0.73, "isotope": "17O", "quadrupole_coupling_size_MHz": 11.1, "highest_NQR_line_MHz": 3.07}, "O7": {"Vzz_1e21_V_per_m2": 18.3, "asymmetry": 0.14, "isotope": "17O", "quadrupole_coupling_size_MHz": 11.3, "highest_NQR_line_MHz": 3.38}, "O8": {"Vzz_1e21_V_per_m2": 19.0, "asymmetry": 0.21, "isotope": "17O", "quadrupole_coupling_size_MHz": 11.8, "highest_NQR_line_MHz": 3.5}, "O9": {"Vzz_1e21_V_per_m2": 17.4, "asymmetry": 0.22, "isotope": "17O", "quadrupole_coupling_size_MHz": 10.8, "highest_NQR_line_MHz": 3.2}}}, "ground_state": {"method": "r²SCAN+U", "program": "dft", "energy_above_hull_meV_per_atom": 65, "magnetic_order": "ferromagnetic", "kind_of_order_is_decided_in_this_method": false}, "notes_on_the_results": {"notes": ["By Löwdin's projections, Cu's d orbitals hold 9.20 electrons, and dxy + dx²−y² − (dxz + dyz)/2 − dz² is −0.68, with z along the axis of Vzz. These counts move charge from anions to cations, so they compare only between sites with like neighbours, and to about 0.03 electron. A positive imbalance makes Vzz more positive, but uneven p orbitals, which aren't counted, often outweigh it.", "Where the asymmetry is near 1, Vzz's sign and axis say little.", "The remaining notes are on the crystal's structure and ground state.", "The magnetic order is undecided, since the lowest states are too close to rank with confidence.", "The gap depends on the order: in r²SCAN+U and on the same k-points, another state, with opposed spins and no net moment, has a gap that is 0.07 eV wider.", "The electrons with a U may settle in several states, and this is the lowest that a search found in this cell."]}, "run_times": {"this_property": ["r²SCAN+U single point with electric field gradients (26 atoms, 108 k-points, spin-polarised): 93 s on 16 vCPUs (AMD EPYC).", "r²SCAN+U single point (26 atoms, 108 k-points, spin-polarised): 1.8 min on 16 vCPUs (AMD EPYC).", "Together these used 53 vCPU-minutes."]}}